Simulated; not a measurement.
{"formula": "KBeInF4", "space_group": "P2_1/m", "property": "effective masses", "method": {"name": "r²SCAN+rVV10 without spin–orbit coupling or phonons, as the bare bands' conductivity masses, averaged over each edge's carriers at 300 K", "program": "The DFT code and BoltzTraP2 26.3.1", "known_error": "In our tests against HSE06 with spin–orbit coupling, r²SCAN's mean masses were 8% off for the electrons of 12 semiconductors and 13% off for the holes of nine, which were mostly too light."}, "notes": ["A carrier's mass is the harmonic mean over directions.", "The distance to the next band is the least at one k-point, among the states within 0.1 eV of the edge.", "Spin–orbit coupling on its heavy atoms can change the masses markedly.", "Values are capped at 50 mₑ. A heavier mass is only rough, and the interpolation's noise can make it far too light.", "Coordinates of k are in the reciprocal axes of the conventional cell.", "The remaining notes are on the crystal's structure and ground state.", "The gap of a halide in r²SCAN+rVV10 is typically 25 to 35% too narrow, by our tests."], "caution": "Some of these results are doubtful; see the notes after them.", "values": {"electron_mass_mₑ": 0.37, "electron_masses_by_direction_mₑ": {"along b": 0.13, "along a": 2.0, "normal to the ab plane": "over 50"}, "electron_density_of_states_mass_mₑ": 1.7, "effective_density_of_conduction_states_at_300_K_per_cm3": 5.5e+19, "conduction_bottom_at": "Γ", "distance_to_the_next_conduction_band_eV": 0.9, "hole_mass_mₑ": 0.35, "hole_masses_by_direction_mₑ": {"along b": 0.13, "along a": 2.0, "normal to the ab plane": "over 50"}, "hole_density_of_states_mass_mₑ": 1.7, "effective_density_of_valence_states_at_300_K_per_cm3": 5.6e+19, "valence_top_at": "zone-boundary point k = (0, 0, 0.5)", "distance_to_the_next_valence_band_eV": "over 3"}, "structure": {"cell": {"a": 4.698, "b": 5.53, "c": 8.247, "beta": 97.66}, "sites": [["K", "2e", 0.1567, 0.25, 0.1084], ["Be", "2e", 0.4628, 0.25, 0.78], ["In", "2e", 0.8364, 0.25, 0.5058], ["F", "2e", 0.1368, 0.25, 0.7855], ["F", "2e", 0.6289, 0.25, 0.952], ["F", "4f", 0.4458, 0.5304, 0.3244]], "relaxed_in": "r²SCAN+rVV10", "starting_structure": "a calculated one from the Alexandria database"}, "ground_state": {"method": "r²SCAN+rVV10", "program": "dft", "energy_above_hull_meV_per_atom": 49, "magnetic_order": "none"}, "notes_on_the_results": {"notes": ["Electrons, whose edge lies at Γ: 0.13 mₑ along b, 2.00 along a and 400 normal to the ab plane, with a harmonic mean of 0.37. Their density-of-states mass, with all bands and valleys, is 1.69 mₑ. At the edge's own wavevector, the next band lies 1.38 eV higher. Among the states within 0.1 eV of the edge, that vertical distance falls to about 0.90 eV.", "The valence band comes within 0.02 eV of its top at Γ too.", "Holes, whose edge lies at the zone-boundary point k = (0, 0, 0.5): 0.13 mₑ along b, 2.02 along a and 180 normal to the ab plane, with a harmonic mean of 0.35. Their band comes within 0.02 eV of that edge at Γ, where the gap counts as direct. Their density-of-states mass, with all bands and valleys, is 1.71 mₑ. At the edge's own wavevector, the next band lies 3.50 eV lower. Among the states within 0.1 eV of the edge, that vertical distance falls to about 3.28 eV.", "HSE06 puts the conduction bottom at zone-boundary point k = (0, 0, 0.5), so the electrons' masses may differ from these.", "The remaining notes are on the crystal's structure and ground state.", "The crystal's relaxation moved far from the starting structure.", "The crystal's strongest bonds, judged by their lengths, formed layers before its relaxation, and now form a three-dimensional network."]}, "run_times": {"this_property": ["r²SCAN+rVV10 single point with band energies, 6 runs (14 atoms, 40 k-points): from 6 s (bands at 77 k-points) to 17 s (bands at 320 k-points) on 16 vCPUs, summing to 57 s.", "r²SCAN+rVV10 single point with band energies (14 atoms, 40 k-points, bands at 1 k-point): 12 s on 4 vCPUs (Intel Xeon).", "BoltzTraP2, band interpolation and Boltzmann transport (14 atoms, 2 bands, 660 irreducible k-points): 22 s on 4 vCPUs (Intel Xeon).", "Together these used 17 vCPU-minutes."]}}